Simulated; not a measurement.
{"formula": "CdGa4Sb4Se", "space_group": "R3m", "property": "point defect", "of": {"defect": "Cd vacancy"}, "method": {"name": "DD-RSH-CAM supercell at one k-point, with the atoms held where r²SCAN+rVV10 left them after a search in PBEsol, and corrected for its size", "program": "VASP 6.6.1, with our DFT code for the band gap and the permittivities, and pydefect 0.10.1 for the correction"}, "notes": ["Those differ slightly, which adds to the error of any difference between the runs, and can by itself fail a check.", "Charges from +2 to −2 were calculated, in a supercell of 70 atoms whose images lie 11.4 Å apart. There, at one mean-value k-point, away from Γ, VASP relaxed 18 defect structures with PBEsol, and then, with r²SCAN+rVV10, the best at each charge that the defect held. A relaxation stops, often at its first step in the second functional, once it is predicted to gain under 4 meV more in the first or 8 meV in the second, and that gain is counted. One that runs out of steps may have up to 50 meV left. The size correction (after Kumagai and Oba) uses a static permittivity of 13.3, from our DFT code's perturbation theory with r²SCAN. That functional gives this crystal a direct gap of only 0.47 eV, so the permittivity is a rough one, from a coarse k-mesh that avoids the points of high symmetry.", "At a charge of 0 or above, the vacancy's holes can bond the anions around it in many ways. So further starting structures brought those anions together, or moved one towards the empty site. The most promising new structures, if any, were also relaxed in r²SCAN+rVV10, and count where it finds them clearly lower. A still lower one isn't ruled out.", "The remaining notes are on the crystal's structure and ground state.", "The ground state's two gaps alone don't show whether spin–orbit coupling has inverted the bands.", "With spin–orbit coupling a gap in r²SCAN+rVV10 is usually too narrow, unless the bands are inverted, so it needn't be nearer the real one than the gap without."], "caution": "Some of these results are doubtful; see the notes after them.", "values": {"host_band_gap_eV": 0.91, "stable_charges": [0, -1, -2], "further_charges_may_be_stable": true, "transition_levels": [{"charges": "0/-1", "above_valence_band_eV": null, "below_conduction_band_eV": null}, {"charges": "-1/-2", "above_valence_band_eV": null, "below_conduction_band_eV": null}]}, "structure": {"cell": {"a": 4.312, "c": 53.007}, "sites": [["Cd", "3a", 0, 0, 0], ["Ga", "3a", 0, 0, 0.1981], ["Ga", "3a", 0, 0, 0.3986], ["Ga", "3a", 0, 0, 0.5979], ["Ga", "3a", 0, 0, 0.7982], ["Sb", "3a", 0, 0, 0.1481], ["Sb", "3a", 0, 0, 0.5479], ["Sb", "3a", 0, 0, 0.7481], ["Sb", "3a", 0, 0, 0.9478], ["Se", "3a", 0, 0, 0.3526]], "relaxed_in": "r²SCAN+rVV10", "starting_structure": "a calculated one, made by putting other elements into a structure from the Materials Project or the Crystallography Open Database and relaxing it with the learned potential PET-OMat"}, "ground_state": {"method": "r²SCAN+rVV10", "program": "our DFT code", "energy_above_hull_meV_per_atom": 7, "magnetic_order": "none"}, "notes_on_the_results": {"notes": ["VASP then ran DD-RSH-CAM on two of the defect's structures and on the perfect cell, with the atoms held. Those are the states that were stable in r²SCAN or might become so, and the hybrid hasn't tested any other charge. The valence-band top is the perfect cell's highest level, moved by r²SCAN's step from its k-point to the true top, and the gap of 0.9 eV is DD-RSH-CAM's by our DFT code. These values leave out spin–orbit coupling, which narrows the ground state's gap by 0.21 eV. DD-RSH-CAM's share of exact exchange falls from 100% at short range to 8% at long range, which is the inverse of the crystal's electronic permittivity, and is half way between at 0.4 Å.", "A carrier is widely spread in the hybrid. In so small a cell its exchange with itself and the size correction then make its level too deep, so that isn't settled. In our tests such acceptors came out 0.15 to 0.35 eV deeper than measured.", "As the Fermi level rises through the gap, the defect's charge goes from 0 to −1, then −2. (0/−1) isn't settled: at a charge of 0, a further hole may well be held like the one before it, but this method can't show by how much. (−1/−2) isn't settled, and came out 0.16 eV above the valence-band top and 0.75 eV below the conduction-band bottom. It isn't known whether the defect can turn positive.", "Counting from the valence-band top, the study from r²SCAN+rVV10's energies, in HSE06's gap of 0.8 eV, has (0/−1) shallow, about 0.026 eV from the valence-band top by a hydrogen-like model; (−1/−2) shallow, about 0.11 eV from the valence-band top by a hydrogen-like model.", "At a charge of −2, its 3 nearest Se (at first 2.69 Å away) move about 0.2 Å inwards, and its nearest Sb (at first 2.77 Å away) moves about 0.4 Å inwards. At a charge of −1, with one unpaired electron and 55% of the atoms' spin on seven Sb, its 3 nearest Se (at first 2.69 Å away) move about 0.25 Å inwards, and its nearest Sb (at first 2.77 Å away) moves about 0.45 Å inwards.", "At a charge of −1 a carrier has a wide orbital, which in so small a cell gains up to 0.11 eV too much by exchange with itself, so it may be bound that much less.", "The remaining notes are on the crystal's structure and ground state.", "In r²SCAN+rVV10, a gap as narrow as this crystal's is often half the real one, or less."], "on_the_method": {"known_error": "This sort of defect wasn't checked systematically, but donors' levels deeper than 0.1 eV were 0.4 eV from measured ones on average, and anion vacancies' 0.2 eV."}}, "run_times": {"this_property": ["Our DFT code, r²SCAN DFPT permittivity and Born charges with their ground state (10 atoms, 169 k-points, 1,352-point k-mesh for the density and further k-points of its own for the field's response): 5.6 min on 16 vCPUs (AMD EPYC).", "Our DFT code, RPA@r²SCAN dielectric matrix at one q-point with its ground state (10 atoms, 4 k-points, 1,187 empty bands, 150 eV screening cutoff): 27 s on 16 vCPUs (AMD EPYC).", "Our DFT code, DD-RSH-CAM single point (10 atoms, 64 k-points): 94 s on 16 vCPUs (AMD EPYC).", "Our DFT code, DD-RSH-CAM's screened stand-in single point with band energies (10 atoms, 64 k-points, bands at 3 k-points): 2.6 min on 16 vCPUs (AMD EPYC).", "Our DFT code, r²SCAN single point, 2 runs (10 atoms): 5 s (49 k-points) and 10 s (169 k-points) on 4 vCPUs (AMD EPYC 9R45).", "Our DFT code, r²SCAN single point with band energies, 2 runs (10 atoms, 100 k-points): 11 s (bands at 20 k-points) and 19 s (bands at 55 k-points) on 4 vCPUs.", "Our DFT code, HSE06 single point with band energies (10 atoms, 64 k-points, bands at 3 k-points): 2.7 min on 16 vCPUs (AMD EPYC).", "Our DFT code, r²SCAN single point with band energies (10 atoms, 100 k-points, bands at 4 k-points): 11 s on 4 vCPUs (AMD EPYC).", "Our DFT code, r²SCAN DFPT permittivity and Born charges with their ground state (10 atoms, 25 k-points): 5.5 min on 4 vCPUs (AMD EPYC).", "Our DFT code, r²SCAN DFPT Γ-point phonons with their ground state (10 atoms, 25 k-points): 6.0 min on 16 vCPUs (AMD EPYC).", "pydefect, finite-size charge corrections, 16 runs: 2 to 3 s each on 4 vCPUs, summing to 45 s.", "Its runs, timed or not, include those on the perfect crystal, and the semilocal search for the defect's structures."]}}